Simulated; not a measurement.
{"formula": "NpNi4Hg", "space_group": "F-43m", "property": "Mössbauer parameters", "of": {"nucleus": "237Np"}, "method": {"name": "r²SCAN", "program": "dft", "known_error": "In our tests its isomer shifts missed 6 measured ones by 6 mm/s on average, of a range of 92."}, "notes": ["The parameters are for atoms at rest. They are calculated with harder PAW data than usual. Velocities are for the γ ray of 59.54 keV. The coupling is eQVzz, for the ground level's tabulated quadrupole moment Q of +3886 mb (Stone, IAEA, INDC(NDS)-0833, 2021).", "The isomer shift is against NpAl₂, from the density at the nucleus by a straight line that is fitted to the measured shifts of 6 sites. So few sites, of which only one is in a metal, make the known error itself unsure. The one of Np(VI) was missed by 16 mm/s when it was left out of the fit. We haven't compared this nucleus's calculated couplings with measured ones.", "Spin–orbit coupling is left out, which can move the gradients at and beside Np and Hg. In our tests it moved some heavy elements' by next to nothing, and Bi's in Bi₂Se₃ by over half.", "The gradients are those of the magnetic state, whose order, uneven filling of the orbitals or slight distortion can give a site a gradient or an asymmetry that the structure's symmetry forbids.", "The remaining notes are on the crystal's structure and ground state.", "A partly filled 5f shell has several states in r²SCAN, and a calculation can end in one that is up to 0.1 eV per atom above the lowest, with another gap and another ranking of the magnetic orders. In our tests, r²SCAN's volumes for metals with moments on uranium, plutonium or americium ran from 6% too small to 15% too large.", "The ground state's moments on neptunium are the spins alone, without the orbital moments that spin–orbit coupling brings. The real moments on neptunium, and their order, may be quite different, and in many such metals they vanish.", "DFT can miss strong correlation in the 5f bands of neptunium, so the real states at the Fermi level may be quite different.", "r²SCAN can give a metal moments that are too large, or that the real one lacks, and can choose the wrong order."], "structure": {"cell": {"a": 7}, "sites": [["Np", "4a", 0, 0, 0], ["Ni", "16e", 0.6243, 0.6243, 0.6243], ["Hg", "4c", 0.25, 0.25, 0.25]], "relaxed_in": "r²SCAN", "starting_structure": "a calculated one from the Alexandria database"}, "values": {"sites": {"Np": {"isomer_shift_mm_per_s": -11, "quadrupole_coupling_mm_per_s": null}}}, "ground_state": {"method": "r²SCAN", "program": "dft", "energy_above_hull_meV_per_atom": 0, "magnetic_order": "antiferromagnetic"}, "notes_on_the_results": {"notes": ["At Np the calculation gives a quadrupole coupling eQVzz of −0.78 mm/s, from Vzz = −0.40 along ⟨111⟩ (towards a neighbouring Hg) and η = 0, with Vzz in 10²¹ V/m².", "No quadrupole coupling is given as a value, since the f shell may be partly filled, and this calculation can't be relied on for which of its orbitals are filled.", "No hyperfine field is given, since at Np it usually comes mostly from the 5f electrons' orbital moment, which needs spin–orbit coupling.", "The structure's symmetry would allow no gradient at Np, but the magnetic order, or a distortion too slight to be shown, breaks that symmetry."]}, "run_times": {"this_property": ["r²SCAN single point with electric field gradients, 2 runs (12 atoms, spin-polarised, 800 eV cutoff): 2.4 min (500 k-points) and 4.9 min (1,323 k-points) on 16 vCPUs (Intel Xeon)."]}}